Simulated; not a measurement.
{"formula": "CrMnRuSi", "space_group": "F-43m", "property": "optical response and colour of a metal", "method": {"name": "r²SCAN", "program": "dft", "known_error": "In our tests on 21 metals, its reflectance near 633 nm missed the measured one by 4 percentage points in the median, but by 19 to 28 in copper, TiN and AuAl₂, and in an earlier test by 38 in VN."}, "notes": ["The spectrum is that of independent particles, without local fields or spin–orbit coupling. The free electrons' damping isn't calculated, but taken as 0.1 eV. The transitions between bands are smeared by 0.1 eV, and their lifetimes, which would smooth peaks and dips, are left out.", "A reflectance is a flat surface's at normal incidence, and the colour is that of its mirror reflection in daylight. They and ε are means over polarisations. The film is free-standing and has that mean ε, and the sunlight is AM1.5G. The sphere is far smaller than the wavelength, and a value for a range is a mean over photon energy. The dip is the lowest clear local minimum from 390 to 750 nm, and its place is only rough.", "These are the figures of the magnetic order that is given, and can change much with that order. The plasma energy and colour can be far off if the moments are false.", "The lowest plasmon is taken as the first energy at which ε₁ rises through zero with an ε₂ under 2, or under 5 if that zero is sharp. The strongest peak of energy loss can lie far higher. Over 8 eV ε₁ often grazes zero, so the plasmon can be many eV wide, and another zero could have counted. Its energy hasn't been tested against measurement.", "The remaining notes are on the crystal's structure and ground state.", "r²SCAN can give a metal moments that are too large, or that the real one lacks, and can choose the wrong order."], "structure": {"cell": {"a": 5.893}, "sites": [["Cr", "4a", 0, 0, 0], ["Mn", "4c", 0.25, 0.25, 0.25], ["Ru", "4b", 0.5, 0.5, 0.5], ["Si", "4d", 0.75, 0.75, 0.75]], "relaxed_in": "r²SCAN", "starting_structure": "a calculated one from the Open Quantum Materials Database"}, "values": {"unscreened_plasma_energy_of_free_electrons_eV": 3.64, "lowest_plasmon_eV": 19.77, "interband_onset_eV": null, "reflectance_percent": {"450 nm": 46, "550 nm": 48, "633 nm": 49, "650 nm": 48}, "permittivity_at_633_nm": {"ε1": 14, "ε2": 20}, "dip_in_reflectance": {"wavelength_nm": 480, "reflectance_percent": 45}, "interband_ε2": {"0.5 eV": 31, "0.75 eV": 5.7, "1 eV": 5.4, "1.25 eV": 16, "1.5 eV": 17, "2 eV": 20, "3 eV": 18, "5 eV": 10}, "colour_CIELAB": {"L*": 75, "a*": 0, "b*": 2, "C*": 2}, "sunlight_absorbed_by_an_opaque_piece_percent": 52, "daylight_through_a_10_nm_film_percent": 22, "absorption_of_a_small_sphere_in_water_um2_per_um3": {"400 to 700 nm": 8.6, "700 to 1350 nm": 3.4}, "mean_interband_ε2_from_800_to_2500_nm": 12}, "ground_state": {"method": "r²SCAN", "program": "dft", "energy_above_hull_meV_per_atom": 0, "magnetic_order": "ferrimagnetic"}, "notes_on_the_results": {"notes": ["The mean ε₁ first rises through zero at 0.82 eV, but with an ε₂ of 7.3 that is too damped to count as a plasmon. The lowest zero that is sharp, or has little loss, is the plasmon at 19.77 eV.", "Up to 8 eV, the mean ε₂ of the transitions between bands has local peaks of 20 at 2.0 eV, 25 at 3.4 eV and 8.3 at 7.0 eV. It is already over 1 at 0.3 eV, the lowest energy that is looked at, so no onset is given. A clear window, in which it stays under 1 just above the plasmon, is looked for only where the plasmon lies under 5 eV.", "Between 0.5 and 5 eV, a small sphere of it in water absorbs with its most prominent peak at 0.79 eV, where its cross-section for each volume is 11 μm² per μm³ and ε is −2.6 + 7.8i. By 5 eV that cross-section has risen further, to 51. The sphere's plasmon needs ε₁ near −3.5 and a small ε₂."]}, "run_times": {"this_property": ["r²SCAN single point with independent-particle optics (4 atoms, 16×16×16 k-mesh, 58 bands, k·p interpolation between the k-points, spin-polarised): 71 s on 4 vCPUs (AMD EPYC)."]}}